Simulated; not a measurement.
{"formula": "Mg5PdAl", "space_group": "P4/mmm", "property": "orbital make-up of the electronic states", "method": {"name": "r²SCAN, with Löwdin's projections of the states", "program": "our DFT code", "known_error": "In our tests on 61 crystals, our DFT code and VASP agreed within 0.05 eV on a centre and 1 point on a share nine times in ten, but another choice of orbitals often changes a share by 10 to 60% of itself, and typically moves a centre by 0.1 eV, or by 0.3 for an early metal's d and 0.7 for a metal's p."}, "notes": ["Our DFT code projects the states on free atoms' orbitals, made orthogonal by Löwdin's method, and our own script averages over energy, so counts and shares are approximate.", "A shell's centre is the mean energy of the middle 80% of its filled states, over all its element's atoms, and its marks are the means around their 10% and 90% points. Its count includes its share of the bonds, so a formally empty shell has one too.", "Energies are from the Fermi level, and states are counted down to −12 eV, or −17 for Al 3p. A shell may have gaps between its marks, so its centre is a mean and needn't be a level. Weight in a distant band can pull a mark far out, and the centre too.", "Densities of states are of both spins, and are converged to about 5%, except beside narrow peaks and in dips. Those at the Fermi level are averaged over about 0.1 eV, so beside a steep edge they take in its tail."], "caution": "Some of these results are doubtful; see the notes after them.", "structure": {"cell": {"a": 4.501, "c": 7.035}, "sites": [["Mg", "1a", 0, 0, 0], ["Mg", "4i", 0, 0.5, 0.2889], ["Pd", "1b", 0, 0, 0.5], ["Al", "1c", 0.5, 0.5, 0]], "relaxed_in": "r²SCAN", "starting_structure": "a calculated one from the Alexandria database"}, "values": {"filled_shells": {"Pd 4d": {"electrons_per_atom": 9.7, "centre_eV": -3.38, "lower_mark_eV": -3.9, "upper_mark_eV": -2.7}, "Al 3p": {"electrons_per_atom": 3.7, "centre_eV": -2.12, "lower_mark_eV": -4.8, "upper_mark_eV": -0.4}}, "states_at_the_fermi_level_per_eV_per_atom": 0.34, "mean_states_per_eV_per_atom_in_ranges_from_the_fermi_level": {"−1.5 to 0 eV": 0.39, "−0.3 to 0 eV": 0.36, "0 to 0.3 eV": 0.3, "0 to 1.5 eV": 0.29}, "shares_at_the_fermi_level_percent": {"Al 3p": 34, "Pd 4d": 3, "the rest": 63}, "states_at_the_fermi_level_per_eV_per_atom_of_its_element": {"Pd 4d": 0.073, "Al 3p": 0.81}}, "ground_state": {"method": "r²SCAN", "program": "our DFT code", "energy_above_hull_meV_per_atom": 71, "magnetic_order": "none"}, "notes_on_the_results": {"notes": ["Within 1.5 eV of the Fermi level the density of states, per eV and atom and averaged over about 0.1 eV, is highest (0.44) at −0.80 eV. Within 1.5 eV of the Fermi level it is lowest (0.28) at +0.90 eV.", "The rest of the states lies in shells that aren't named, such as most elements' outer s, or in no orbital, as between the atoms. At the Fermi level it is so large that the named shells are a poor description. Most metals' empty p shells aren't projected on, so their neighbours' counts and shares take in part of that weight."]}, "run_times": {"this_property": ["Our DFT code, r²SCAN single point with density of states (7 atoms, 320 k-points, 2,250-point k-mesh for the density of states): 24 s on 4 vCPUs (AMD EPYC)."]}}